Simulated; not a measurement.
{"formula": "MnMoSe4", "space_group": "P-6m2", "property": "magnetic ground state among collinear orders", "method": {"name": "r²SCAN+rVV10", "program": "dft", "known_error": "On insulators without a U in our tests, it told rightly whether a magnet has a net moment or is an antiferromagnet in 124 of 135, missed measured ordered moments by 0.4 μB on average, and gave an order to 9 of 22 that really have none. Its competing phases and elements may have used any of our builds. Put on one zero, their energies agreed within 0.13 meV per atom in nine of ten, but about one magnetic run in fifty ended in another state."}, "notes": ["The moments are spins alone, and a site's is that within a sphere whose radius is about 0.4 of its atom's shortest bond.", "A label such as Se2 counts that element's sites, in the structure's order.", "Without a U, the gap in r²SCAN+rVV10 of a compound with moments on an open d shell can be several times too narrow."], "caution": "Some of these results are doubtful; see the notes after them.", "structure": {"cell": {"a": 3.356, "c": 12.739}, "sites": [["Mn", "1a", 0, 0, 0], ["Mo", "1d", "1/3", "2/3", 0.5], ["Se", "2g", 0, 0, 0.3712], ["Se", "2h", "1/3", "2/3", 0.1184]], "relaxed_in": "r²SCAN+rVV10", "starting_structure": "a calculated one from the Open Quantum Materials Database"}, "values": {"magnetic_order": "antiferromagnetic", "kind_of_order_is_decided_in_this_method": true, "net_moment_μB_per_formula_unit": 0.0, "site_moments_μB": {"Mn": [2.99, -2.99], "Se2": [0.05, -0.05]}, "list_of_orders": [{"order": "the ground state's order (spins opposed in 2/3 of the Mn–Mn pairs at 3.36 Å, 1/3 at 5.83 Å and all at 12.80 Å)", "energy_meV_per_magnetic_atom": -124}, {"order": "spins opposed in 2/3 of the Mn–Mn pairs at 3.36 Å, 1/3 at 5.83 Å and half at 12.80 Å", "energy_meV_per_magnetic_atom": -124}, {"order": "spins opposed in 2/3 of the Mn–Mn pairs at 3.36 Å, 1/3 at 5.83 Å and none at 12.80 Å", "energy_meV_per_magnetic_atom": -124}, {"order": "spins opposed in 2/3 of the Mn–Mn pairs at 3.36 Å, 2/3 at 5.83 Å and none at 12.80 Å", "energy_meV_per_magnetic_atom": -103}, {"order": "parallel spins", "energy_meV_per_magnetic_atom": 0}]}, "ground_state": {"method": "r²SCAN+rVV10", "program": "dft", "energy_above_hull_meV_per_atom": 75}, "notes_on_the_results": {"notes": ["By their coarse meshes of k-points, the list's energies can be several meV off.", "Spins are opposed in 2/3 of the Mn–Mn pairs at 3.36 Å.", "This is the lowest state found from eight collinear starts. The list's distances and energies, per Mn, are from rougher runs with fewer k-points, on the structure relaxed from parallel spins. With the two compared states relaxed and with the full k-points, this state lies 141 meV per Mn below parallel spins. The list leaves out further states, from −102 up. In the list, the states at −103 and 0 are metals.", "By our own fit to the orders' energies, the Mn–Mn pairs at 3.36 Å favour opposed spins, yet this order has 1/3 of them parallel. So a non-collinear order, which this search leaves out, is likely to be lower.", "In its magnetic order, a distortion strains the crystal by up to 0.2% and shifts atoms by up to 0.04 Å, which is averaged out in the structure that is given."]}}